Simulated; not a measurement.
{"formula": "RbB5O6(OH)4·2H2O", "space_group": "Aea2", "property": "electronic permittivity and Born charges", "method": {"name": "HSE06 perturbation theory, with the ions held, on the structure from r²SCAN+rVV10", "program": "dft", "known_error": "In our tests of HSE06 on 19 crystals without moments, the electronic permittivity was typically 2% from the measured one, and at worst 35% too low, but no tested crystal was molecular or hydrogen-bonded."}, "notes": ["The indices and the reflectance, at normal incidence, hold well below the gap and above the vibrations, and the polarisability is by Clausius and Mossotti's relation. A single permittivity is a mean over directions, and the single index and the reflectance follow from the mean electronic permittivity. The principal indices are listed lowest first, and the birefringence is their spread.", "Tensors have x along a and y in the plane of a and b, and a Born tensor is that of the atom at its site's listed position, with a row for each direction of the field. An element's sites are numbered in the structure's order.", "The structure's stability wasn't tested in HSE06.", "The remaining notes are on the crystal's structure and ground state.", "The gap in r²SCAN+rVV10 is typically 20 to 30% too narrow, by our tests."], "structure": {"cell": {"a": 11.217, "b": 10.896, "c": 9.091}, "sites": [["Rb", "4a", 0, 0, -0.0015], ["H", "8b", -0.0052, 0.2405, 0.2633], ["H", "8b", 0.016, 0.1454, 0.6573], ["H", "8b", 0.1689, 0.3282, 0.2289], ["H", "8b", 0.2566, 0.1843, 0.1458], ["B", "4a", 0, 0, 0.4051], ["B", "8b", 0.1866, 0.4048, 0.8112], ["B", "8b", 0.2014, 0.0543, 0.5013], ["O", "8b", 0.0233, 0.3241, 0.2464], ["O", "8b", 0.0657, 0.4134, 0.8104], ["O", "8b", 0.0813, 0.0707, 0.5002], ["O", "8b", 0.223, 0.1139, 0.0933], ["O", "8b", 0.2425, 0.3262, 0.7174], ["O", "8b", 0.2445, 0.4727, 0.4062]], "relaxed_in": "r²SCAN+rVV10", "starting_structure": "a measured one from the Crystallography Open Database"}, "values": {"electronic_permittivity": 2.1, "refractive_index": 1.45, "principal_refractive_indices": [1.43, 1.432, 1.488], "birefringence": 0.058, "reflectance_below_the_gap": 0.034, "electronic_polarisability_Å3_per_formula_unit": 17.8, "electronic_permittivity_tensor": [[2.22, 0, 0], [0, 2.05, 0], [0, 0, 2.05]], "born_charges_e": [{"site": "Rb", "mean": 1.23, "tensor": [[1.4, 0.04, 0], [0.02, 1.01, 0], [0, 0, 1.26]]}, {"site": "H1", "mean": 0.54, "tensor": [[0.39, 0.24, -0.11], [0.18, 0.89, -0.18], [-0.1, -0.21, 0.33]]}, {"site": "H2", "mean": 0.56, "tensor": [[0.43, -0.2, -0.25], [-0.19, 0.48, 0.34], [-0.22, 0.31, 0.78]]}, {"site": "H3", "mean": 0.71, "tensor": [[1.45, 0.06, -0.04], [0.15, 0.35, -0.01], [0.07, 0.01, 0.32]]}, {"site": "H4", "mean": 0.68, "tensor": [[0.3, 0, -0.01], [0.08, 1.14, 0.43], [0.06, 0.46, 0.59]]}, {"site": "B1", "mean": 2.34, "tensor": [[2.86, -0.14, 0], [-0.16, 2.01, 0], [0, 0, 2.17]]}, {"site": "B2", "mean": 2.03, "tensor": [[2.56, -0.28, -0.22], [-0.19, 1.68, 0.92], [-0.04, 0.88, 1.86]]}, {"site": "B3", "mean": 1.99, "tensor": [[2.54, -0.02, 0.28], [0.03, 1.58, 0.88], [0.24, 0.9, 1.84]]}, {"site": "O1", "mean": -1.07, "tensor": [[-1.25, -0.02, 0.01], [-0.02, -1.03, 0.21], [-0.05, 0.2, -0.93]]}, {"site": "O2", "mean": -1.56, "tensor": [[-2.16, 0.3, 0.25], [0.26, -1.34, -0.42], [0.19, -0.43, -1.17]]}, {"site": "O3", "mean": -1.53, "tensor": [[-2.26, -0.09, -0.25], [-0.07, -1.04, -0.45], [-0.22, -0.45, -1.29]]}, {"site": "O4", "mean": -1.29, "tensor": [[-1.18, 0.22, 0.37], [0.18, -1.38, -0.59], [0.32, -0.55, -1.32]]}, {"site": "O5", "mean": -1.42, "tensor": [[-1.61, 0.39, 0.36], [0.42, -1.48, -0.54], [0.36, -0.59, -1.15]]}, {"site": "O6", "mean": -1.43, "tensor": [[-1.34, -0.02, 0.07], [0.03, -1.35, -0.9], [0.11, -0.92, -1.59]]}]}, "ground_state": {"method": "r²SCAN+rVV10", "program": "dft", "energy_above_hull_meV_per_atom": 6, "magnetic_order": "none"}, "notes_on_the_results": {"notes": ["Light that passes straight through the layers has indices of 1.430 and 1.488, which differ by 0.058."]}, "run_times": {"this_property": ["HSE06 single point (52 atoms, 4 k-points): 18 s on 16 vCPUs (Intel Xeon).", "HSE06 DFPT permittivity and Born charges with their ground state (52 atoms, 4 k-points, further k-points of its own for the field's response): 2.0 min on 16 vCPUs (Intel Xeon).", "Together these used 37 vCPU-minutes."]}}